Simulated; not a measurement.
{"series": "A metal's adatom takes a ligand from the terrace and desorbs (the metal and its face: Ta on Ta(110); the element that it takes: F; the atoms of that element that it already has: 2; the atoms of that element on the cell's terrace: 1)", "what_changes": "its other ligands, which are O atoms", "about": "These values are gathered from the members' own records, and the series may have further members that aren't given here. A pair of members is compared in the methods that have both. The methods disagree on it if two put it in opposite orders, each by more than any stated margin, and it's otherwise too close to tell if one is within that margin. Signs are counted likewise. A percentage is null where the mean size is within the margin. Agreement between methods doesn't show that they're right.", "quantities": [{"quantity": "the barrier to the ligand's uptake, from the lowest earlier minimum, in eV", "methods_and_checks": ["Plane-wave PAW DFT on slabs in the DFT code, with no zero-point terms. A learned potential proposed the structures, r²SCAN+rVV10 converged them, and any other method is a single point on those. This sort of step hasn't been checked against measurements. In a related check of 14 measured bonds of H, O, Cl and I atoms to metals, r²SCAN+rVV10 overbound by a mean 12% (28% in the four with a halogen), where RPBE erred by 5%. RPBE has no dispersion term, so can put a state that dispersion binds, as it does a large adsorbed molecule, far too high. The methods' agreement is therefore also counted without it. Each member's path starts from just one arrangement. So a difference of several tenths of an eV, or as much as a barrier itself, may only reflect the side from which the ligand comes, or a missed path."], "members": [{"member": "0", "note": "Its own record lists a doubt.", "r²SCAN+rVV10": 1.02, "rev-vdW-DF2": 0.89, "RPBE": 0.87}, {"member": "1", "note": "Its own record lists a doubt. One of its adsorbed product's ligands still sits in a hollow of the terrace. The barrier counts from before a move of 5.0 Å to the path's start, whose own saddle wasn't located. Its path ends 0.28 eV above the lowest adsorbed product found. ", "r²SCAN+rVV10": 0.77, "rev-vdW-DF2": 0.73, "RPBE": 0.81}], "agreement": {"margin": 0.03, "all methods but RPBE": {"on_each_member's_sign": {"agree": 2, "disagree": 0}, "on_each_pair's_order": {"agree": 1, "disagree": 0}}, "all methods": {"on_each_member's_sign": {"agree": 2, "disagree": 0}, "on_each_pair's_order": {"agree": 1, "disagree": 0}}, "rev-vdW-DF2 against r²SCAN+rVV10": {"on_each_member's_sign": {"agree": 2, "disagree": 0}, "on_each_pair's_order": {"agree": 1, "disagree": 0}, "mean_difference": -0.085, "mean_absolute_difference_as_percent_of_the_mean_size": 9.5, "mean_absolute_difference_in_changes_between_members_as_percent_of_their_mean_size": 36.0}, "RPBE against r²SCAN+rVV10": {"on_each_member's_sign": {"agree": 2, "disagree": 0}, "on_each_pair's_order": {"agree": 1, "disagree": 0}, "mean_difference": -0.055, "mean_absolute_difference_as_percent_of_the_mean_size": 10.6, "mean_absolute_difference_in_changes_between_members_as_percent_of_their_mean_size": 76.0}}}, {"quantity": "the reaction energy of the ligand's uptake, to the lowest adsorbed product found, in eV", "methods_and_checks": ["Plane-wave PAW DFT on slabs in the DFT code, with no zero-point terms. A learned potential proposed the structures, r²SCAN+rVV10 converged them, and any other method is a single point on those. This sort of step hasn't been checked against measurements. In a related check of 14 measured bonds of H, O, Cl and I atoms to metals, r²SCAN+rVV10 overbound by a mean 12% (28% in the four with a halogen), where RPBE erred by 5%. RPBE has no dispersion term, so can put a state that dispersion binds, as it does a large adsorbed molecule, far too high. The methods' agreement is therefore also counted without it."], "members": [{"member": "0", "note": "Its own record lists a doubt.", "r²SCAN+rVV10": 0.77, "rev-vdW-DF2": 0.54, "RPBE": 0.29}, {"member": "1", "note": "Its own record lists a doubt. One of its adsorbed product's ligands still sits in a hollow of the terrace.", "r²SCAN+rVV10": 0.28, "rev-vdW-DF2": 0.15, "RPBE": 0.2}], "agreement": {"margin": 0.03, "all methods but RPBE": {"on_each_member's_sign": {"agree": 2, "disagree": 0}, "on_each_pair's_order": {"agree": 1, "disagree": 0}}, "all methods": {"on_each_member's_sign": {"agree": 2, "disagree": 0}, "on_each_pair's_order": {"agree": 1, "disagree": 0}}, "rev-vdW-DF2 against r²SCAN+rVV10": {"on_each_member's_sign": {"agree": 2, "disagree": 0}, "on_each_pair's_order": {"agree": 1, "disagree": 0}, "mean_difference": -0.18, "mean_absolute_difference_as_percent_of_the_mean_size": 34.3, "mean_absolute_difference_in_changes_between_members_as_percent_of_their_mean_size": 20.4}, "RPBE against r²SCAN+rVV10": {"on_each_member's_sign": {"agree": 2, "disagree": 0}, "on_each_pair's_order": {"agree": 1, "disagree": 0}, "mean_difference": -0.28, "mean_absolute_difference_as_percent_of_the_mean_size": 53.3, "mean_absolute_difference_in_changes_between_members_as_percent_of_their_mean_size": 81.6}}}, {"quantity": "the desorption energy of the lowest adsorbed product found, in eV", "methods_and_checks": ["Plane-wave PAW DFT on slabs in the DFT code, with no zero-point terms. A learned potential proposed the structures, r²SCAN+rVV10 converged them, and any other method is a single point on those. This sort of step hasn't been checked against measurements. In a related check of 14 measured bonds of H, O, Cl and I atoms to metals, r²SCAN+rVV10 overbound by a mean 12% (28% in the four with a halogen), where RPBE erred by 5%. RPBE has no dispersion term, so can put a state that dispersion binds, as it does a large adsorbed molecule, far too high. The methods' agreement is therefore also counted without it."], "members": [{"member": "0", "note": "Its own record lists a doubt.", "r²SCAN+rVV10": 3.97, "rev-vdW-DF2": 3.47, "RPBE": 2.6}, {"member": "1", "note": "Its own record lists a doubt. One of its adsorbed product's ligands still sits in a hollow of the terrace.", "r²SCAN+rVV10": 3.86, "rev-vdW-DF2": 3.21, "RPBE": 1.93}], "agreement": {"margin": 0.03, "all methods but RPBE": {"on_each_member's_sign": {"agree": 2, "disagree": 0}, "on_each_pair's_order": {"agree": 1, "disagree": 0}}, "all methods": {"on_each_member's_sign": {"agree": 2, "disagree": 0}, "on_each_pair's_order": {"agree": 1, "disagree": 0}}, "rev-vdW-DF2 against r²SCAN+rVV10": {"on_each_member's_sign": {"agree": 2, "disagree": 0}, "on_each_pair's_order": {"agree": 1, "disagree": 0}, "mean_difference": -0.575, "mean_absolute_difference_as_percent_of_the_mean_size": 14.7, "mean_absolute_difference_in_changes_between_members_as_percent_of_their_mean_size": 136.4}, "RPBE against r²SCAN+rVV10": {"on_each_member's_sign": {"agree": 2, "disagree": 0}, "on_each_pair's_order": {"agree": 1, "disagree": 0}, "mean_difference": -1.65, "mean_absolute_difference_as_percent_of_the_mean_size": 42.1, "mean_absolute_difference_in_changes_between_members_as_percent_of_their_mean_size": 509.1}}}, {"quantity": "the reaction energy, to the product in the gas, in eV", "methods_and_checks": ["Plane-wave PAW DFT on slabs in the DFT code, with no zero-point terms. A learned potential proposed the structures, r²SCAN+rVV10 converged them, and any other method is a single point on those. This sort of step hasn't been checked against measurements. In a related check of 14 measured bonds of H, O, Cl and I atoms to metals, r²SCAN+rVV10 overbound by a mean 12% (28% in the four with a halogen), where RPBE erred by 5%. RPBE has no dispersion term, so can put a state that dispersion binds, as it does a large adsorbed molecule, far too high. The methods' agreement is therefore also counted without it."], "members": [{"member": "0", "note": "Its own record lists a doubt.", "r²SCAN+rVV10": 4.73, "rev-vdW-DF2": 4.02, "RPBE": 2.89}, {"member": "1", "note": "Its own record lists a doubt. One of its adsorbed product's ligands still sits in a hollow of the terrace.", "r²SCAN+rVV10": 4.15, "rev-vdW-DF2": 3.36, "RPBE": 2.13}], "agreement": {"margin": 0.03, "all methods but RPBE": {"on_each_member's_sign": {"agree": 2, "disagree": 0}, "on_each_pair's_order": {"agree": 1, "disagree": 0}}, "all methods": {"on_each_member's_sign": {"agree": 2, "disagree": 0}, "on_each_pair's_order": {"agree": 1, "disagree": 0}}, "rev-vdW-DF2 against r²SCAN+rVV10": {"on_each_member's_sign": {"agree": 2, "disagree": 0}, "on_each_pair's_order": {"agree": 1, "disagree": 0}, "mean_difference": -0.75, "mean_absolute_difference_as_percent_of_the_mean_size": 16.9, "mean_absolute_difference_in_changes_between_members_as_percent_of_their_mean_size": 13.8}, "RPBE against r²SCAN+rVV10": {"on_each_member's_sign": {"agree": 2, "disagree": 0}, "on_each_pair's_order": {"agree": 1, "disagree": 0}, "mean_difference": -1.93, "mean_absolute_difference_as_percent_of_the_mean_size": 43.5, "mean_absolute_difference_in_changes_between_members_as_percent_of_their_mean_size": 31.0}}}]}